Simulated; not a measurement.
{"formula": "SrAgTe2S4", "space_group": "I-42m", "property": "optical response and colour of a metal", "method": {"name": "r²SCAN", "program": "dft", "known_error": "In our tests on 21 metals, its reflectance near 633 nm missed the measured one by 4 percentage points in the median, but by 19 to 28 in copper, TiN and AuAl₂, and in an earlier test by 38 in VN."}, "notes": ["The spectrum is that of independent particles, without local fields or spin–orbit coupling. The free electrons' damping isn't calculated, but taken as 0.1 eV. The transitions between bands are smeared by 0.1 eV, and their lifetimes, which would smooth peaks and dips, are left out.", "A reflectance is a flat surface's at normal incidence, and the colour is that of its mirror reflection in daylight. They and ε are means over polarisations. The film is free-standing and has that mean ε, and the sunlight is AM1.5G. The sphere is far smaller than the wavelength, and a value for a range is a mean over photon energy.", "The lowest plasmon is taken as the first energy at which ε₁ rises through zero with an ε₂ under 2, or under 5 if that zero is sharp. The strongest peak of energy loss can lie far higher. Over 8 eV ε₁ often grazes zero, so the plasmon can be many eV wide, and another zero could have counted. Its energy hasn't been tested against measurement."], "structure": {"cell": {"a": 7.238, "c": 7.428}, "sites": [["Ag", "2a", 0, 0, 0], ["Sr", "2b", 0, 0, 0.5], ["Te", "4d", 0, 0.5, 0.25], ["S", "8i", 0.2088, 0.2088, 0.1914]], "relaxed_in": "r²SCAN", "starting_structure": "a calculated one from the Alexandria database"}, "values": {"unscreened_plasma_energy_of_free_electrons_eV": 2.85, "least_unscreened_plasma_energy_over_polarisations_eV": 2.63, "polarisation_of_plasmon_and_onset": "along c", "lowest_plasmon_eV": 17.53, "interband_onset_eV": null, "reflectance_percent": {"450 nm": 38, "550 nm": 46, "633 nm": 48, "650 nm": 49}, "permittivity_at_633_nm": {"ε1": -5.5, "ε2": 10}, "interband_ε2": {"0.5 eV": 44, "0.75 eV": 40, "1 eV": 48, "1.25 eV": 29, "1.5 eV": 17, "2 eV": 9.8, "3 eV": 4.1, "5 eV": 5.7}, "plasmonic_quality_−ε1/ε2_at_633_nm": 0.53, "colour_CIELAB": {"L*": 73, "a*": -2, "b*": 7, "C*": 8}, "sunlight_absorbed_by_an_opaque_piece_percent": 47, "daylight_through_a_10_nm_film_percent": 42, "width_of_hyperbolic_range_eV": 0.0, "absorption_of_a_small_sphere_in_water_um2_per_um3": {"400 to 700 nm": 25, "700 to 1350 nm": 9.8}, "mean_interband_ε2_from_800_to_2500_nm": 36}, "ground_state": {"method": "r²SCAN", "program": "dft", "energy_above_hull_meV_per_atom": 107, "magnetic_order": "none"}, "notes_on_the_results": {"notes": ["The free electrons' plasma energy is 2.85 eV (2.6 across c and 3.2 along c). The plasmon is given for light polarised along c, where the crystal conducts best. That polarisation's ε₁ first rises through zero at 1.59 eV, but with an ε₂ of 3.7 that is too damped to count as a plasmon. With such a loss a zero counts only if its width is under a fifth of its energy, and this one's width is 1.19 eV. The lowest zero that is sharp, or has little loss, is the plasmon at 17.53 eV.", "Up to 8 eV, the mean ε₂ of the transitions between bands has local peaks of 48 at 1.0 eV and 7.3 at 5.3 eV. For light polarised along c, the ε₂ of the transitions between bands is already over 1 at 0.3 eV, the lowest energy that is looked at, so no onset is given. But it falls under 1 higher up. Counting only energies below 5 eV, it stays there longest from 3.46 eV, and that stretch ends at 3.91 eV. A clear window, in which it stays under 1 just above the plasmon, is looked for only where the plasmon lies under 5 eV.", "At 633 nm, by axis, ε is −9.0 + 14i across c and 1.5 + 3.0i along c. Depending on the polarisation, it reflects 64% across c and 16% along c, a contrast of 47 points by the unrounded values.", "Between 0.5 and 5 eV, a small sphere of it in water absorbs with its most prominent peak at 3.08 eV, where its cross-section for each volume is 45 μm² per μm³ and ε is −2.3 + 5.0i for the polarisation that absorbs most. The sphere's plasmon needs ε₁ near −3.5 and a small ε₂.", "From 5.30 eV to 8 eV, the highest that is looked at, ε₁ is negative for one polarisation and positive for another, and that is the widest of several such stretches. But to count as hyperbolic it has to be larger in size than ε₂ in both, and no such range is 0.05 eV wide. Within that stretch it comes nearest at 6.32 eV, where ε is −1.6 + 5.0i across c and 4.7 + 5.9i along c."]}, "run_times": {"this_property": ["r²SCAN single point with independent-particle optics (8 atoms, 7×7×7 k-mesh, 104 bands, k·p interpolation between the k-points): 1.7 min on 4 vCPUs (Intel Xeon)."]}}